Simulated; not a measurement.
{"series": "Ions by the loss of N2 from M(CO)4(N2), in the gas", "what_changes": "the central atom, M", "about": "These values are gathered from the members' own records, and the series may have further members that aren't given here. A pair of members is compared in the methods that have both. The methods disagree on it if two put it in opposite orders, each by more than any stated margin, and it's otherwise too close to tell if one is within that margin. Signs are counted likewise. A percentage is null where the mean size is within the margin. Agreement between methods doesn't show that they're right.", "quantities": [{"quantity": "the threshold at 0 K of dissociative ionisation, in eV", "methods_and_checks": ["A threshold is the least energy that an electron has to bring for the parts at rest, with no barrier or resonance calculated, and a negative one means that the step gives out energy. Single points in PySCF, in a triple-zeta basis with diffuse functions (quadruple zeta for CCSD(T)), on ωB97X-D3(BJ) structures, with a shared spin–orbit shift and, unless the value is vertical, zero-point energy. A member may never have been made. Each ion has the lowest form that any start reached. Other isomers weren't searched for, and may lie lower. The check that follows covers only the members that are marked as within it. On 16 measured thresholds of dissociative ionisation (of halomethanes, three hydrides and three carbonyls), ωB97M-V is off by a mean of 0.25 eV (2.1%), which passes the limit of 3% that was set beforehand, as do its trends."], "members": [{"member": "e⁻ + Cr(CO)4(N2) → Cr(CO)4⁺ + N2 + 2 e⁻", "note": "It's within the check. The methods disagree on the spin of Cr(CO)4⁺: the quartet is lower in PBE0-D3(BJ) and r²SCAN-D4, by up to 0.15 eV. The relaxed Cr(CO)4⁺ is taken as the sextet in every method. ωB97M-V lies 0.80 eV outside the other functionals' range for this value, so the main value is unsure. In smaller compounds of transition metals where it did so, CCSD(T) usually lay towards the others.", "ωB97M-V": 7.05, "PBE0-D3(BJ)": 7.86, "r²SCAN-D4": 8.75, "B2GP-PLYP-D3(BJ)": 8.94}, {"member": "e⁻ + W(CO)4(N2) → W(CO)4⁺ + N2 + 2 e⁻", "note": "ωB97M-V lies 0.54 eV outside the other functionals' range for this value, so the main value is unsure. In smaller compounds of transition metals where it did so, CCSD(T) usually lay towards the others.", "ωB97M-V": 8.79, "PBE0-D3(BJ)": 9.33, "r²SCAN-D4": 9.54, "B2GP-PLYP-D3(BJ)": 9.41}, {"member": "e⁻ + Fe(CO)4(N2) → Fe(CO)4⁺ + N2 + 2 e⁻", "note": "It's within the check. The methods disagree on the spin of Fe(CO)4⁺: the quartet is lower in ωB97M-V, by up to 0.05 eV. The relaxed Fe(CO)4⁺ is taken as the doublet in every method. ωB97M-V lies 0.45 eV outside the other functionals' range for this value, so the main value is unsure. In smaller compounds of transition metals where it did so, CCSD(T) usually lay towards the others. Its own record has more doubts.", "ωB97M-V": 7.32, "PBE0-D3(BJ)": 7.77, "r²SCAN-D4": 8.46, "B2GP-PLYP-D3(BJ)": 9.5}, {"member": "e⁻ + Ru(CO)4(N2) → Ru(CO)4⁺ + N2 + 2 e⁻", "note": "ωB97M-V lies 0.40 eV outside the other functionals' range for this value, so the main value is unsure. In smaller compounds of transition metals where it did so, CCSD(T) usually lay towards the others.", "ωB97M-V": 7.44, "PBE0-D3(BJ)": 7.84, "r²SCAN-D4": 8.15, "B2GP-PLYP-D3(BJ)": 8.15}], "agreement": {"margin": 0.05, "all methods": {"on_each_member's_sign": {"agree": 4, "disagree": 0}, "on_each_pair's_order": {"agree": 2, "disagree": 4}}, "PBE0-D3(BJ) against ωB97M-V": {"on_each_member's_sign": {"agree": 4, "disagree": 0}, "on_each_pair's_order": {"agree": 4, "disagree": 1, "too_close_to_tell": 1}, "mean_difference": 0.55, "mean_absolute_difference_as_percent_of_the_mean_size": 7.2, "mean_absolute_difference_in_changes_between_members_as_percent_of_their_mean_size": 24.7}, "r²SCAN-D4 against ωB97M-V": {"on_each_member's_sign": {"agree": 4, "disagree": 0}, "on_each_pair's_order": {"agree": 3, "disagree": 3}, "mean_difference": 1.08, "mean_absolute_difference_as_percent_of_the_mean_size": 14.1, "mean_absolute_difference_in_changes_between_members_as_percent_of_their_mean_size": 62.9}, "B2GP-PLYP-D3(BJ) against ωB97M-V": {"on_each_member's_sign": {"agree": 4, "disagree": 0}, "on_each_pair's_order": {"agree": 3, "disagree": 3}, "mean_difference": 1.35, "mean_absolute_difference_as_percent_of_the_mean_size": 17.6, "mean_absolute_difference_in_changes_between_members_as_percent_of_their_mean_size": 109.7}}}, {"quantity": "the threshold at 0 K of dissociative attachment, with the electron on what remains, in eV", "methods_and_checks": ["A threshold is the least energy that an electron has to bring for the parts at rest, with no barrier or resonance calculated, and a negative one means that the step gives out energy. Single points in PySCF, in a triple-zeta basis with diffuse functions (quadruple zeta for CCSD(T)), on ωB97X-D3(BJ) structures, with a shared spin–orbit shift and, unless the value is vertical, zero-point energy. A member may never have been made. Each ion has the lowest form that any start reached. Other isomers weren't searched for, and may lie lower. Thresholds of attachment aren't checked against measurements."], "members": [{"member": "e⁻ + Cr(CO)4(N2) → Cr(CO)4⁻ + N2", "note": "In the reference determinant of B2GP-PLYP-D3(BJ), Cr(CO)4⁻ is a mixture of spins (⟨S²⟩ is 0.96, against 0.75 for a pure doublet), which makes B2GP-PLYP-D3(BJ) less sure.", "ωB97M-V": -0.71, "PBE0-D3(BJ)": -0.85, "r²SCAN-D4": -0.96, "B2GP-PLYP-D3(BJ)": -0.68}, {"member": "e⁻ + W(CO)4(N2) → W(CO)4⁻ + N2", "ωB97M-V": -0.9, "PBE0-D3(BJ)": -0.93, "r²SCAN-D4": -0.98, "B2GP-PLYP-D3(BJ)": -0.88}, {"member": "e⁻ + Fe(CO)4(N2) → Fe(CO)4⁻ + N2", "note": "The double hybrid lies 1.43 eV outside the other functionals' range for this value. Either side may be wrong, as where one determinant describes a species badly. In the reference determinant of B2GP-PLYP-D3(BJ), Fe(CO)4⁻ is a mixture of spins (⟨S²⟩ is 1.73, against 0.75 for a pure doublet), which makes B2GP-PLYP-D3(BJ) less sure.", "ωB97M-V": -1.56, "PBE0-D3(BJ)": -1.71, "r²SCAN-D4": -1.87, "B2GP-PLYP-D3(BJ)": -0.13}, {"member": "e⁻ + Ru(CO)4(N2) → Ru(CO)4⁻ + N2", "ωB97M-V": -1.4, "PBE0-D3(BJ)": -1.56, "r²SCAN-D4": -1.69, "B2GP-PLYP-D3(BJ)": -1.6}], "agreement": {"margin": 0.05, "all methods": {"on_each_member's_sign": {"agree": 4, "disagree": 0}, "on_each_pair's_order": {"agree": 2, "disagree": 3, "too_close_to_tell": 1}}, "PBE0-D3(BJ) against ωB97M-V": {"on_each_member's_sign": {"agree": 4, "disagree": 0}, "on_each_pair's_order": {"agree": 6, "disagree": 0}, "mean_difference": -0.12, "mean_absolute_difference_as_percent_of_the_mean_size": 10.5, "mean_absolute_difference_in_changes_between_members_as_percent_of_their_mean_size": 13.1}, "r²SCAN-D4 against ωB97M-V": {"on_each_member's_sign": {"agree": 4, "disagree": 0}, "on_each_pair's_order": {"agree": 5, "disagree": 0, "too_close_to_tell": 1}, "mean_difference": -0.233, "mean_absolute_difference_as_percent_of_the_mean_size": 20.4, "mean_absolute_difference_in_changes_between_members_as_percent_of_their_mean_size": 23.9}, "B2GP-PLYP-D3(BJ) against ωB97M-V": {"on_each_member's_sign": {"agree": 4, "disagree": 0}, "on_each_pair's_order": {"agree": 3, "disagree": 3}, "mean_difference": 0.32, "mean_absolute_difference_as_percent_of_the_mean_size": 36.8, "mean_absolute_difference_in_changes_between_members_as_percent_of_their_mean_size": 160.7}}}]}